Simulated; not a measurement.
{"material": "amorphous Ge₃₂Te₄₀Se₂₈", "nominal_atomic_percent": {"Ge": 32.0, "Se": 28.0, "Te": 40.0}, "how_its_cells_were_made": "A learned potential (a NEP) cooled 6 melts of about 100 atoms (starting temperature 1200 K) at 0.7 K/ps, under 0.3 GPa, and another, PET-MAD, annealed them. VASP, in r²SCAN+rVV10 without spin, then relaxed each glass's atoms and volume at 0 K. The melts were cooled under a load, which was chosen to bring six trial glasses near their measured densities. So fast a quench leaves more disorder than a real glass has, and the composition may really crystallise or unmix.", "cells": 6, "density": {"method": "The volume that VASP's r²SCAN+rVV10 gave after the learned potential's quench.", "known_error": "It was about 4% under the measured density in 32 chalcogenide glasses and films.", "g_per_cm3": 4.93}, "thermal_conductivity": {"method": "Calculated by the harmonic theory of Allen and Feldman, in r²SCAN+rVV10 without spin, by our plane-wave PAW DFT code. That relaxed each cell's atoms again at its volume, to 0.003 eV/Å, and found its force constants by perturbation theory, at 300 eV and Γ. They were interpolated to 4×4×4 wavevectors, with the long-ranged forces of the Born charges. Those forces are left out in cells 3 and 6, where the filled and empty levels at that k-point, which may be a defect's, lie within 0.5 eV, and the levels there are smeared by 0.05 eV. A mode's diffusivity sums its couplings to the others by the heat flux, and we gave that sum's delta function a Gaussian's standard deviation of 0.33 meV, which is four spacings of the lower half of the modes. The modes have Bose–Einstein statistics, and the structure is frozen at every temperature. Anharmonicity, the long free paths of sound waves, any electrons' heat and a film's interfaces are left out.", "known_error": "It usually reads low, and it failed its check on changes. For about 35 chalcogenide glasses and films at room temperature, it gave a median of about 0.75 of the measured value, and 0.6 to 1.15 for eight in ten. Most bulk selenides read about 0.7, as did Ge₂Sb₂Te₅, the best-measured film, while one laboratory's films and two Te-rich glasses mostly read high. It followed the changes among bulk Ge–Ga–Se glasses, but among like tellurides it did worse than assuming none. Other temperatures are unchecked, and many such glasses soften or crystallise below 600 K.", "numerical_tests": "In tests on about ten chalcogenide cells, another k-point moved the value at 300 K by up to 4%, and the recommended 500 eV by about 1% at most. Leaving out the Born charges' forces lowered it by 2 to 6%. VASP's force constants, with our own sum, gave 7% more in one cell. Twice the atoms moved GeSe₂'s by −1 ± 3%.", "at_300_k_w_per_m_k": 0.132, "its_standard_error_over_the_cells": 0.003, "by_cell_at_300_k_w_per_m_k": {"1": 0.133, "2": 0.129, "3": 0.134, "4": 0.142, "5": 0.133, "6": 0.123}, "thermal_diffusivity_at_300_k_mm2_per_s": 0.108, "by_temperature_w_per_m_k": {"100 K": 0.123, "150 K": 0.128, "200 K": 0.131, "250 K": 0.132, "300 K": 0.132, "400 K": 0.133, "500 K": 0.133, "600 K": 0.133}}, "minimum_thermal_conductivity": {"method": "Cahill and Pohl's formula, for comparison, with the speeds of sound from Voigt's averages of VASP's r²SCAN+rVV10 elastic constants. For those a learned potential proposed how the ions follow a strain.", "known_error": "It reads high. For about 35 chalcogenides, the value at 300 K was a median 1.3 times the measured one, and 1.1 to 2.1 for eight in ten. Such cells' Young's moduli average about 14% under the measured ones, so the speeds are probably a little low.", "longitudinal_and_transverse_speeds_km_per_s": [2.22, 1.21], "at_300_k_w_per_m_k": 0.25, "at_high_temperature_w_per_m_k": 0.25}, "thermodynamics": {"method": "Our harmonic sums over the same r²SCAN+rVV10 modes of our DFT code, at constant volume.", "known_error": "They weren't checked against measurements. They leave out anharmonicity, expansion, the glass transition and the configurational entropy.", "heat_capacity_j_per_g_k": {"100 K": 0.192, "150 K": 0.222, "200 K": 0.236, "250 K": 0.244, "300 K": 0.248, "400 K": 0.253, "500 K": 0.255, "600 K": 0.256}, "vibrational_entropy_at_300_k_j_per_k_and_mole_of_atoms": 44.2, "zero_point_energy_mev_per_atom": 23.6}, "vibrations": {"method": "Our sums over the same harmonic r²SCAN+rVV10 modes and Allen–Feldman diffusivities of our DFT code, with the cells pooled. A participation ratio is 1 where all atoms share a mode's energy equally.", "known_error": "They weren't checked against measurements. In four cells of various glasses, VASP's wavenumbers agreed within about 5 cm⁻¹ (root mean square). So small a cell describes the lowest band poorly, and overstates a localised mode's participation ratio.", "columns": ["per cent of the modes", "their mean diffusivity in mm²/s", "per cent of the conductivity at 300 K", "their mean participation ratio at Γ", "per cent of the infrared intensity at Γ, by the Born charges of cells 1, 2, 4 and 5"], "by_wavenumber_per_cm": {"0 to 20": [2.9, 0.487, 13.5, 0.36, 0.4], "20 to 40": [10.0, 0.277, 26.7, 0.42, 2.2], "40 to 60": [12.7, 0.188, 22.8, 0.44, 4.1], "60 to 80": [13.6, 0.135, 17.5, 0.46, 4.6], "80 to 100": [10.8, 0.089, 9.2, 0.38, 5.3], "100 to 120": [6.3, 0.053, 3.1, 0.25, 6.0], "120 to 140": [4.8, 0.028, 1.2, 0.15, 4.3], "140 to 160": [5.3, 0.021, 1.0, 0.14, 6.0], "160 to 180": [5.2, 0.017, 0.8, 0.11, 5.7], "180 to 200": [3.8, 0.013, 0.4, 0.09, 7.2], "200 to 220": [5.9, 0.02, 1.0, 0.1, 12.0], "220 to 240": [5.8, 0.019, 1.0, 0.11, 13.6], "240 to 260": [5.1, 0.019, 0.8, 0.11, 12.7], "260 to 280": [3.8, 0.014, 0.4, 0.09, 9.5], "280 to 300": [3.3, 0.011, 0.3, 0.07, 4.8], "300 to 320": [0.8, 0.008, 0.0, 0.07, 1.6], "320 to 340": [0.1, 0.0, 0.0, 0.02, 0.0]}}, "dielectric_response": {"method": "Perturbation theory in r²SCAN+rVV10 by our DFT code, on one shifted k-point, with the ions' part from the harmonic modes at Γ. One soft mode can dominate that part in a cell, so these are medians over cells 1, 2, 4 and 5.", "known_error": "These weren't checked against measurements, and defect levels in a quenched cell's gap can inflate them. In 99 chalcogenide cells the electronic constant was a median 6% above that of a method in VASP, and the static one 9%. In cells 1, 2, 4 and 5, the program warned that the k-points may be too few for this response.", "electronic_dielectric_constant": 11.4, "static_dielectric_constant": 18.7, "mean_born_charges_e": {"Ge": 2.32, "Se": -1.54, "Te": -0.77}}, "run_times": ["r²SCAN+rVV10 relaxation, perturbation theory with a field and Allen–Feldman sums in our DFT code, 4 runs (100 atoms): 1,172 to 3,073 s each on 16 vCPUs (AMD EPYC).", "r²SCAN+rVV10 relaxation, perturbation theory and Allen–Feldman sums in our DFT code, 2 runs (100 atoms): 1,123 to 2,552 s each on 16 vCPUs (AMD EPYC, Intel Xeon)."]}